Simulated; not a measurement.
{"formula": "Ta8Mn", "space_group": "I4/mmm", "property": "magnetocrystalline anisotropy and orbital moments", "method": {"name": "r²SCAN with spin–orbit coupling, in the projected form, by second variation, summed by tetrahedra", "program": "dft", "known_error": "On 20 ferromagnetic metals in our tests, given their measured structures and orders, it had the measured easy direction for 16 and the anisotropy constant within a factor of two for 10, but another order can reverse its sign. r²SCAN has no unique form for spins that can tilt. On 60 random magnets with small cells, in the DFT code but with smearing, older PAW data and coarser k-meshes, the spin–orbit part in its multicollinear form, which we trust less, differed from the projected form's by a median of 21%, and had the other sign for 6. In the projected form, second variation came within 10% of self-consistent runs for 56 of the 58 of those that had both."}, "notes": ["With so heavy an element, second variation can be a third off a self-consistent result.", "The anisotropy is for 0 K, and includes the dipolar energy. We haven't tested the orbital moments against measurements.", "An element's sites are numbered as they come in the structure.", "The remaining notes are on the crystal's structure and ground state.", "r²SCAN can give a metal moments that are too large, or that the real one lacks, and can choose the wrong order."], "values": {"anisotropy_constant_MJ_per_m3": -1.28, "anisotropy_energy_meV_per_magnetic_atom": -1.3, "easy_plane_at_right_angles_to": "c", "direction_is_clear_of_the_k_point_error": true, "spin_magnetisation_T": 0.12, "orbital_moments_μB": {"spins along c": {"Ta1": -0.039, "Mn": -0.063}, "spins along a": {"Ta1": -0.032, "Mn": -0.047}}}, "structure": {"cell": {"a": 9.731, "c": 3.324}, "sites": [["Ta", "8h", 0.3359, 0.3359, 0], ["Ta", "8i", 0.3311, 0, 0], ["Mn", "2a", 0, 0, 0]], "relaxed_in": "r²SCAN", "starting_structure": "a calculated one from the Alexandria database"}, "ground_state": {"method": "r²SCAN", "program": "dft", "energy_above_hull_meV_per_atom": 62, "magnetic_order": "ferromagnetic"}, "notes_on_the_results": {"notes": ["Spin–orbit coupling is added to the collinear state by second variation. In r²SCAN the spin moments within atomic spheres are Ta1 −0.18, Mn 2.92 μB.", "The spins lie in the plane at right angles to c. Along c they cost 1.26 meV per magnetic atom more, so K = −1.28 MJ/m³, to within about 0.08 from the k-points and how they are summed.", "In meV per magnetic atom, the energy along a less that along c is made of −1.13 from spin–orbit coupling in second variation with smearing, −0.15 from removing the smearing and +0.03 from the dipolar fields between the atoms (without a sample's shape). Half the change in each element's spin–orbit energy is Ta −0.87, Mn +0.01. That splits what two elements cause together equally between them, and would add up to the first part if second order were exact.", "Orbital moments are means over a site's atoms, projected on orthogonalised (Löwdin) atomic orbitals, in second variation, and positive where parallel to the atom's spin.", "The anisotropy field 2|K|/M would be 25.9 T, but no field, magnetic hardness or energy product is given as a value where μ₀M is under 0.2 T.", "The dipolar part is summed over the spin density of the run without spin–orbit coupling. It leaves out each atom's field on itself, taking an atom to be all the points that lie nearest to it. With touching spheres as the atoms, it would be +0.02 meV per magnetic atom, in place of +0.03.", "In its projected form, r²SCAN sees the spin density only along the direction that is being tested, so a tilt of the spins away from that direction has no exchange field.", "The finest k-mesh has 10,125 points. The directions' energies are summed on it by tetrahedra, which have no smearing but converge more slowly with the k-mesh. The density, the spin and orbital moments and the elements' shares have a Gaussian smearing of 0.1 eV. The PAW data and the cutoff, of 528 eV, are the defaults of the DFT code."]}, "run_times": {"this_property": ["r²SCAN single point (9 atoms, 375 k-points, spin-polarised): 77 s on 4 vCPUs (Intel Xeon).", "NumPy and SciPy, dipolar sum over the spin density: 8 s on 4 vCPUs (Intel Xeon).", "r²SCAN single point with force-theorem magnetic anisotropy, continued from the converged state, 2 runs (9 atoms, 375 k-points, spin-polarised): 11 min (3,000-point k-mesh for the non-self-consistent bands) and 18 min (10,125-point k-mesh for the non-self-consistent bands) on 4 vCPUs (Intel Xeon).", "Together these used 2.0 vCPU-hours."]}}